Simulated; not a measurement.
{"subject": "2H-MoTe₂ with N on 1.56% of the Te sites (4.1×10²⁰ cm⁻³)", "series": ["Dopants on 1.56% of the Te sites of 2H-MoTe₂ (4.1×10²⁰ cm⁻³)", "N on Te in 2H-MoTe₂"], "host": {"name": "2H-MoTe₂", "space_group": "P6_3/mmc", "conventional_vectors_ang": {"a": [3.542, 0.0, 0.0], "b": [-1.771, 3.068, 0.0], "c": [0.0, 0.0, 14.181]}, "about": "Its lattice was relaxed beforehand in our DFT code, with r²SCAN+rVV10. It's the bulk layered crystal, and not a monolayer. Where the cell has several layers, only one holds a dopant.", "conduction_edge_at": "0.58 of the way from Γ to K", "valence_edge_at": "Γ"}, "cell": {"about": "One neutral dopant in a periodic cell with the undoped lattice, so the dopants form an ordered array, all of them substitutional, with no pairs, clusters or compensating defects. It doesn't show whether so much can be dissolved, or how much of it would be active in a real sample. In particular, one neutral dopant can't form a negative DX centre by taking another's electron.", "formula": "Mo32Te63N", "nearest_dopants_apart_ang": 14.2, "vectors_ang": [[7.084, -12.271, 0.0], [-7.084, -12.271, 0.0], [0.0, 0.0, -14.181]]}, "structure": {"method": "r²SCAN+rVV10 in VASP 6.6.1 (our patched build), on a k-mesh of 3×3×3, through Γ, with our own optimiser. PBEsol first relaxed 6 starts with no symmetry in a cell of 72 atoms: the dopant on its site, with its neighbours moved out or in, with a bond broken in either of two ways, and shaken. r²SCAN+rVV10 then relaxed the lowest few there, each with the symmetry that it nearly had, and the best once more with no symmetry and a bond stretched. The lowest, and up to three others that might be lower at this concentration, were then relaxed in this cell. A form with less symmetry is taken only if it's lower by about 0.03 eV. In r²SCAN+rVV10, a dopant whose valence differs from the replaced atom's began with a moment, and unless one is given lost it, or was lower without it. A hybrid's own relaxation, which wasn't run, might trap a carrier that this leaves free.", "site": "Te site, beside 3 Mo", "point_group": "3m", "keeps_the_site's_symmetry": true, "dopant's_move_ang": 1.01, "bonds_ang": ["Mo 1.992", "Mo 1.992", "Mo 1.992"], "moment_bohr_magnetons": 0.87, "the_replaced_atom's_bonds_ang": ["Mo 2.722", "Mo 2.722", "Mo 2.722"], "atoms_near_the_dopant_ang": ["N 0.000 0.000 0.000", "Mo 0.000 1.808 0.836", "Mo -1.566 -0.904 0.836", "Mo 1.566 -0.904 0.836", "Te 0.000 0.000 2.918", "Te -1.731 -2.974 -0.989", "Te 1.710 2.986 -0.989", "Te 1.731 -2.974 -0.989", "Te 3.441 -0.012 -0.989", "Te -1.710 2.986 -0.989", "Te -3.441 -0.012 -0.989", "Mo 0.000 -4.085 0.778", "Mo 3.538 2.043 0.778", "Mo -3.538 2.043 0.778"]}, "lattice_strain": {"method": "r²SCAN+rVV10 in VASP 6.6.1 (our patched build): the doped cell's stress, less the undoped cell's and corrected for the plane waves' cutoff and the forces left on its atoms, over the host's stiffness. This is the strain that would free the cell, to first order, averaged over the dopant's orientations. It includes the free carriers' own effect. The bands below are at the undoped lattice, and the gap's further change is the undoped host's under this strain, in r²SCAN+rVV10.", "known_error": "Against measured lattices, for 17 dopants in Si, Ge, diamond, GaAs, GaSb and two oxides, the median error in the strain over the dopants' density was 0.25 Å³, or 9%, with every sign right, which passed our check. In those oxides, Nb's in SrTiO₃ was 1% too large, and Sn's in In₂O₃ 37% too small. It has no layered host.", "mean_linear_strain_percent": -0.165, "by_axis_percent": {"across c": -0.267, "along c": 0.041}, "linear_strain_over_the_dopants'_density_ang3": -4.06, "gap's_further_change_eV": 0.009}, "bands": {"method": "Each method is a self-consistent run in VASP 6.6.1 (our patched build) on the structure above, with a Gaussian smearing of 0.08 eV and no spin–orbit coupling. Our own script unfolds its orbitals by projecting them on the host's Bloch states. A doped cell's band edge is where most of the weight of the host's edge state has gone, so the dopant's own states may lie in the gap beyond it. Where the dopant splits degenerate states, an edge or valley is the mean of those that fold onto one k-point of the cell. Changes are from the same cell with no dopant, and an edge's own shift is against the mean potential at the cores of the host's atoms beyond the dopant's neighbours. A share on an atom is that of the weight within all the atoms' spheres. Carriers count as free where over half of their orbital (or 35%, if that gives a whole number of them) lies on the host's few states nearest the edge, or nearly all on its nearest dozen, and the edge itself holds some. Two filled orbitals that share one such state evenly count as one. The plane waves reach 430 eV, with the PAW files Mo_sv, N_GW and Te_GW. Levels are from the doped cell's valence edge, and their ranges are over the k-points that were run. The dopant's own are the states with over a quarter of their weight on it, within the energies that were looked at. For these levels, an edge that isn't well defined is taken as the undoped cell's, aligned by the potential at the cores, or, in a cell with no free carriers or partly filled band, as its lowest empty level, if that is higher.", "known_error": "Which of a dopant's carriers are bound, and its own levels, weren't checked against measurements, and one dopant in a cell can't be a mixture of charge states. Mo on 6.25% of In₂O₃'s In sites has no free electrons here in HSE06, though measured Mo-doped films have 2 to 5×10²⁰ cm⁻³. In our tests on F in ZnO and Al in Si, a cutoff of 620 eV with finer grids moved the meta-GGAs' change of gap, Fermi level and mass by at most 1%. For Al in 54 atoms of Si, a finer k-mesh moved HSE06's by 3%, 1% and under 1%. The array's shape matters. For 147 dopants in two shapes of cell, scaled to one concentration, r²SCAN's change of gap differed by a median of 0.012 eV (28% of it), and for one in ten by over 0.04 eV, or more than its own size.", "r²SCAN, a meta-GGA": {"k_mesh": "3×3×3, through Γ", "spin": "It was started with a moment, and the array's moments are all parallel. An edge's level is the two spins' mean.", "outcome": "The dopant mixes so strongly with the host's valence band that its holes are neither clearly free nor clearly bound, so they are given no number, Fermi level or mass.", "moment_bohr_magnetons": {"cell": 0.88, "in_the_dopant's_sphere": 0.11, "in_its_neighbours'": -0.04}, "undoped_gap_eV": 0.878, "conduction_edge": {"shift_eV": 0.052, "weight_kept_percent": 88, "on_the_dopant_percent": 0.2, "split_in_the_minority_spin_between": [{"shift_eV": 0.048, "weight_percent": 77}, {"shift_eV": 0.127, "weight_percent": 10}], "minority_spin_over_majority_eV": 0.017}, "valence_edge": {"note": "It isn't well defined, since the dopant spreads its weight over levels that lie well apart.", "split_in_the_minority_spin_between": [{"shift_eV": -0.245, "weight_percent": 43}, {"shift_eV": 0.283, "weight_percent": 52}]}, "gap_between_the_cell's_filled_and_empty_bands_at_the_k_points_run_eV": 0.126, "next_valleys": [{"band": "conduction", "at": "K", "from_the_edge_when_undoped_eV": 0.139, "change_eV": -0.085}, {"band": "valence", "at": "K", "from_the_edge_when_undoped_eV": 0.071, "change_eV": null}], "impurity_bands_in_the_gap": [{"spin": "majority", "mean_eV": 0.1, "range_eV": [0.07, 0.14], "filled_percent": 94, "on_the_dopant_percent": 7, "on_its_neighbours_percent": 13, "can_hold_electrons": 1}, {"spin": "minority", "mean_eV": 0.29, "range_eV": [0.26, 0.3], "filled_percent": 6, "on_the_dopant_percent": 8, "on_its_neighbours_percent": 12, "can_hold_electrons": 1}], "energies_looked_at_eV": [-1.2, 2.0]}, "TASK, a meta-GGA made for band gaps": {"k_mesh": "3×3×3, through Γ", "spin": "It was started with a moment, and the array's moments are all parallel. An edge's level is the two spins' mean.", "outcome": "The dopant mixes so strongly with the host's valence band that its holes are neither clearly free nor clearly bound, so they are given no number, Fermi level or mass.", "moment_bohr_magnetons": {"cell": 0.93, "in_the_dopant's_sphere": 0.13, "in_its_neighbours'": -0.07}, "undoped_gap_eV": 1.085, "conduction_edge": {"shift_eV": 0.046, "weight_kept_percent": 88, "on_the_dopant_percent": 0.1, "split_in_the_minority_spin_between": [{"shift_eV": 0.006, "weight_percent": 20}, {"shift_eV": 0.066, "weight_percent": 64}], "minority_spin_over_majority_eV": 0.024}, "valence_edge": {"note": "It isn't well defined, since the dopant spreads its weight over levels that lie well apart.", "split_in_the_minority_spin_between": [{"shift_eV": -0.244, "weight_percent": 46}, {"shift_eV": 0.327, "weight_percent": 50}]}, "gap_between_the_cell's_filled_and_empty_bands_at_the_k_points_run_eV": 0.16, "next_valleys": [{"band": "conduction", "at": "K", "from_the_edge_when_undoped_eV": 0.027, "change_eV": -0.08}, {"band": "valence", "at": "K", "from_the_edge_when_undoped_eV": 0.04, "change_eV": null}], "impurity_bands_in_the_gap": [{"spin": "majority", "mean_eV": 0.12, "range_eV": [0.08, 0.15], "filled_percent": 97, "on_the_dopant_percent": 7, "on_its_neighbours_percent": 15, "can_hold_electrons": 1}, {"spin": "minority", "mean_eV": 0.33, "range_eV": [0.31, 0.34], "filled_percent": 3, "on_the_dopant_percent": 8, "on_its_neighbours_percent": 13, "can_hold_electrons": 1}], "energies_looked_at_eV": [-1.2, 2.2]}, "LAK, a meta-GGA made for gaps and bonding": {"k_mesh": "3×3×3, through Γ", "spin": "It was started with a moment, and the array's moments are all parallel. An edge's level is the two spins' mean.", "outcome": "It gives no free carriers.", "moment_bohr_magnetons": {"cell": 0.98, "in_the_dopant's_sphere": 0.13, "in_its_neighbours'": -0.14}, "undoped_gap_eV": 0.941, "conduction_edge": {"shift_eV": 0.05, "weight_kept_percent": 88, "on_the_dopant_percent": 0.2, "minority_spin_over_majority_eV": 0.025}, "valence_edge": {"note": "It isn't well defined, since the dopant spreads its weight over levels that lie well apart.", "split_in_the_minority_spin_between": [{"shift_eV": -0.239, "weight_percent": 46}, {"shift_eV": 0.339, "weight_percent": 49}]}, "gap_between_the_cell's_filled_and_empty_bands_at_the_k_points_run_eV": 0.218, "next_valleys": [{"band": "conduction", "at": "K", "from_the_edge_when_undoped_eV": 0.172, "change_eV": -0.085}, {"band": "valence", "at": "K", "from_the_edge_when_undoped_eV": 0.025, "change_eV": null}], "impurity_bands_in_the_gap": [{"spin": "majority", "mean_eV": 0.07, "range_eV": [0.04, 0.11], "filled_percent": 99, "on_the_dopant_percent": 7, "on_its_neighbours_percent": 14, "can_hold_electrons": 1}, {"spin": "minority", "mean_eV": 0.35, "range_eV": [0.33, 0.36], "filled_percent": 1, "on_the_dopant_percent": 8, "on_its_neighbours_percent": 12, "can_hold_electrons": 1}], "energies_looked_at_eV": [-1.2, 2.1]}, "no_result": {"HSE06": "It wasn't run in this cell."}}, "run_times": ["PBEsol relaxation of a doped cell in VASP, 9 runs (72 atoms): 723 to 2,519 s each on 16 vCPUs (AMD EPYC, Intel Xeon).", "r²SCAN+rVV10 relaxation of a doped cell in VASP, 5 runs (72 to 96 atoms): 3,544 to 9,817 s each on 32 vCPUs (AMD EPYC, Intel Xeon).", "r²SCAN bands of the doped cell in VASP (96 atoms): 9,761 s on 32 vCPUs (Intel Xeon).", "r²SCAN bands of the undoped cell in VASP (96 atoms): 3,840 s on 32 vCPUs (Intel Xeon).", "TASK bands of the doped cell in VASP (96 atoms): 9,502 s on 32 vCPUs (AMD EPYC).", "TASK bands of the undoped cell in VASP (96 atoms): 1,771 s on 32 vCPUs (AMD EPYC).", "LAK bands of the doped cell in VASP (96 atoms): 5,243 s on 32 vCPUs (AMD EPYC).", "LAK bands of the undoped cell in VASP (96 atoms): 2,675 s on 32 vCPUs (AMD EPYC).", "r²SCAN+rVV10 stress of the doped cell in VASP (96 atoms): 11,900 s on 32 vCPUs (Intel Xeon).", "r²SCAN+rVV10 stress of the undoped cell in VASP (96 atoms): 2,306 s on 32 vCPUs (AMD EPYC)."]}